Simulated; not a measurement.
{"formula": "SrLaSe2F", "space_group": "P4/nmm", "property": "orbital make-up of the electronic states", "method": {"name": "r²SCAN+rVV10, with Löwdin's projections of the states", "program": "our DFT code", "known_error": "In our tests on 61 crystals, our DFT code and VASP agreed within 0.05 eV on a centre and 1 point on a share nine times in ten, but another choice of orbitals often changes a share by 10 to 60% of itself, and typically moves a centre by 0.1 eV, or by 0.3 for an early metal's d and 0.7 for a metal's p."}, "notes": ["Our DFT code projects the states on free atoms' orbitals, made orthogonal by Löwdin's method, and our own script averages over energy, so counts and shares are approximate.", "A shell's centre is the mean energy of the middle 80% of its filled states, over all its element's atoms, and its marks are the means around their 10% and 90% points. Its count includes its share of the bonds, so a formally empty shell has one too.", "What a shell has below the lowest energy that is counted, as in the 2s bands of N, O and F, is left out, so its count can be short.", "Energies are from the valence-band top, and states are counted down to −12 eV. A shell may have gaps between its marks, so its centre is a mean and needn't be a level. Weight in a distant band can pull a mark far out, and the centre too.", "The shares of the highest filled and the lowest empty state are means over any states that are degenerate with them. Those within 0.3 eV can differ, since a flatter band nearby can outweigh that state.", "The rest of the states lies in shells that aren't named, such as most elements' outer s, or in no orbital, as between the atoms. Most metals' empty p shells aren't projected on, so their neighbours' counts and shares take in part of that weight.", "The empty d shell of Sr is projected on for the shares, and not for the counts.", "The d shells of Sr and La are wide enough to take in part of the neighbours' states, so their weight in the filled states can be too high.", "The f shell of La is empty in the free atom, so its count is mixed in from other states, and its weight in the filled states depends much on the projection.", "r²SCAN puts the empty f levels of La too low, so their share of the lowest empty states can be too high.", "These states are calculated without spin–orbit coupling, which would split Se 4p."], "caution": "The crystal's structure or ground state is in some doubt; see the notes after the results.", "values": {"filled_shells": {"La 5d": {"electrons_per_atom": 1.6, "centre_eV": -2.2, "lower_mark_eV": -4.8, "upper_mark_eV": -0.5}, "La 4f": {"electrons_per_atom": 0.2, "centre_eV": -1.3, "lower_mark_eV": -2.9, "upper_mark_eV": -0.3}, "Se 4p": {"electrons_per_atom": 4.8, "centre_eV": -1.53, "lower_mark_eV": -3.2, "upper_mark_eV": -0.3}, "F 2p": {"electrons_per_atom": 5.8, "centre_eV": -4.14, "lower_mark_eV": -4.6, "upper_mark_eV": -3.7}}, "shares_within_0.3_eV_of_the_valence_band_top_percent": {"Se 4p": 82, "La 5d": 8, "Sr 4d": 6, "La 4f": 2, "F 2p": 1, "the rest": 2}, "shares_within_0.3_eV_of_the_conduction_band_bottom_percent": {"La 5d": 90, "Se 4p": 3, "La 4f": 3, "the rest": 3}, "shares_of_the_highest_filled_state_percent": {"Se 4p": 84, "La 5d": 7, "Sr 4d": 4, "La 4f": 2, "F 2p": 1, "the rest": 1}, "shares_of_the_lowest_empty_state_percent": {"La 5d": 95, "La 4f": 1, "the rest": 3}}, "structure": {"origin_choice": 2, "cell": {"a": 4.239, "c": 14.615}, "sites": [["Sr", "2c", 0.25, 0.25, 0.0904], ["La", "2c", 0.25, 0.25, 0.6293], ["Se", "2c", 0.25, 0.25, 0.4068], ["Se", "2c", 0.25, 0.25, 0.8158], ["F", "2a", 0.75, 0.25, 0]], "relaxed_in": "r²SCAN+rVV10", "starting_structure": "a calculated one from the Alexandria database"}, "ground_state": {"method": "r²SCAN+rVV10", "program": "our DFT code", "energy_above_hull_meV_per_atom": 133, "magnetic_order": "none"}, "notes_on_the_results": {"notes": ["The remaining notes are on the crystal's structure and ground state.", "In r²SCAN+rVV10, a gap as narrow as this crystal's is often half the real one, or less."]}, "run_times": {"this_property": ["Our DFT code, r²SCAN+rVV10 single point with density of states, 2 runs (10 atoms, 147 k-points, 676-point k-mesh for the density of states): 15 to 16 s each on 16 vCPUs (AMD EPYC).", "Of these, the runs added for the analysis of the shells (methods run: r²SCAN+rVV10) used 4.3 vCPU-minutes.", "Of these, the runs added for the analysis of the band edges (methods run: r²SCAN+rVV10) used 4.0 vCPU-minutes.", "A calculation may also rest on runs that weren't added for it."]}}